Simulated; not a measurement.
{"formula": "YbHf2H7", "space_group": "I4mm", "property": "plasma frequency and Fermi velocity", "method": {"name": "r²SCAN", "program": "The DFT code and BoltzTraP2 26.3.1", "known_error": "In our tests on 28 metals, its plasma frequencies missed the measured ones by 13% in the median and were mostly too high, most of all in the magnets Fe and FeSn, at 1.7 and 2.6 times the measured."}, "notes": ["BoltzTraP2 interpolated the bands from 525 irreducible k-points. The sums over the Fermi surface are at 300 K, without spin–orbit coupling. The plasma frequency is Drude's, unscreened. All electrons are taken to have one mean free path λ, which isn't calculated. Correlations that make electrons heavier are left out.", "The remaining notes are on the crystal's structure and ground state.", "r²SCAN binds trivalent Yb too weakly, by about 0.6 eV for each Yb atom beyond its usual error, and divalent YbCl₂ by 0.4, in our tests against measurement. It also puts Yb's filled 4f levels too high, which narrows the gap of a compound of divalent Yb or closes it."], "values": {"plasma_frequency_eV": 2.96, "rms_fermi_velocity_1e5_m_per_s": 6.7, "resistivity_times_mean_free_path_1e-16_ohm_m2": 37.8, "lowest_plasma_frequency_eV": 0.39, "highest_plasma_frequency_eV": 3.62, "resistivity_times_mean_free_path_along_best_axis_1e-16_ohm_m2": 25.4, "resistivity_times_mean_free_path_along_worst_axis_1e-16_ohm_m2": null}, "structure": {"cell": {"a": 3.36, "c": 15.136}, "sites": [["Yb", "2a", 0, 0, 0], ["Hf", "2a", 0, 0, 0.3253], ["Hf", "2a", 0, 0, 0.6689], ["H", "2a", 0, 0, 0.5181], ["H", "4b", 0, 0.5, 0.1013], ["H", "4b", 0, 0.5, 0.2485], ["H", "4b", 0, 0.5, 0.4006]], "relaxed_in": "r²SCAN", "starting_structure": "a guess, made by putting other elements into another crystal's structure, and relaxing or resizing it with learned potentials"}, "ground_state": {"method": "r²SCAN", "program": "dft", "energy_above_hull_meV_per_atom": 0, "magnetic_order": "none"}, "notes_on_the_results": {"notes": ["The plasma frequency is 3.62 eV in the ab plane and 0.39 along c, with a root mean square of 2.96. On their own k-mesh, these sums have 0.064 states per eV and atom at the Fermi level.", "The resistivity times λ is 25.4 × 10⁻¹⁶ Ω m² in the ab plane and 1600 along c, with a harmonic mean of 37.8. A product of over 999 isn't given as a value, since it is only rough, and the k-mesh's noise can make it far too low.", "The remaining notes are on the crystal's structure and ground state.", "Spin–orbit coupling takes the ground state's density of states at the Fermi level from 0.07 to 0.21 per eV per atom."]}, "run_times": {"this_property": ["r²SCAN single point with band energies, 2 runs (10 atoms, 512 k-points): 15 s (bands at 87 k-points) and 23 s (bands at 212 k-points) on 4 vCPUs (Intel Xeon).", "r²SCAN single point with band energies, 3 runs (10 atoms, 512 k-points): from 7 s (bands at 525 k-points) to 18 s (bands at 320 k-points) on 16 vCPUs, summing to 42 s.", "BoltzTraP2, band interpolation and Boltzmann transport, 3 runs (10 atoms, 7 bands): from 7 s (87 irreducible k-points) to 8 s (525 irreducible k-points) on 4 vCPUs (AMD EPYC), summing to 23 s.", "Together these used 15 vCPU-minutes."]}}